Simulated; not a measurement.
{"title": "Selective deposition: the packing of a layer of Si(nPr)(OMe)₃ [trimethoxy(propyl)silane] on bare TiN(100)", "series": [{"series": "Selective deposition: a layer of Si(nPr)(OMe)₃ [trimethoxy(propyl)silane] on each surface", "what_changes": "the surface"}, {"series": "Selective deposition: a layer of each inhibitor on bare TiN(100)", "what_changes": "the inhibitor"}], "layer": "a layer of SiC₅H₁₃O₂ and CH₃O from Si(nPr)(OMe)₃, held by Si–N and O–Ti bonds", "equation": "Si(nPr)(OMe)₃ → SiC₅H₁₃O₂* + CH₃O*", "notation": "A star marks what is bound to the surface. The bonds to the face that are named or listed are only those of each molecule's largest fragment.", "method": {"slab": "The slab was cut from the bulk crystal, with 4 atomic layers. The lowest 2 are held at the bulk's places. Its pattern was then repeated in a wider cell. For this record DFT relaxed all but the 80 held atoms of the slab's 160 (Ti₈₀N₈₀), in a periodic cell of 13.36 by 13.36 Å at 90° (1.78 nm²) that is 25 Å high.", "dft": "Plane-wave PAW DFT, with a cutoff of 540 eV (around which the plane waves fade out), a 2×2 mesh of k-points shifted from Γ by 0.5 and 0.5 of a step, Gaussian smearing of 0.2 eV and a dipole correction. Each gas is one molecule in a box, at the same cutoff. Structures were converged on r²SCAN+rVV10's own forces, nearly always to 0.04 eV/Å, and to 0.1 unless a doubt says otherwise, by our optimiser, in which a learned potential only chooses the next point. Each energy is then a single point with a search for lower electronic states, magnetic ones included. The values in optB88-vdW, rev-vdW-DF2 and RPBE are such single points on r²SCAN+rVV10's structures, and not those methods' own minima or saddles. RPBE has no dispersion term, so can put a state that dispersion binds, as it does a large adsorbed molecule, far too high.", "form": "Its form is the product of a first reaction on the clean face: scission of its Si–OMe bond. Our rule on r²SCAN+rVV10's rates picked it as the likeliest to last, of the forms that were calculated.", "search": "Molecules were added one at a time, from 333 starts in all, which the potential PET-MAD (PET-MAD-S 1.6, learned from r²SCAN without spin), with D3(BJ) added, relaxed and ranked. In that search each took the lowest site that was left, and the earlier ones kept theirs, though DFT may have preferred other sites at each coverage. The best were also annealed from 450 K with a second learned potential. At each listed coverage DFT took a few steps from the best few of each search, and relaxed the lowest. A lower packing may exist."}, "known_errors": ["This method's transition states missed our check against measurements: r²SCAN+rVV10 put 18 of 19, mostly of small molecules on silicon and metals, lower against the gas than experiments do, and was off by 0.38 eV on average (76% of their mean size, or 3.7 decades in a rate at 250 °C), and rev-vdW-DF2 by 0.30 eV (59%). A second check judged r²SCAN+rVV10's mean errors by pass marks that we fixed beforehand. Its measurements are mostly of small molecules, and its desorptions mostly of weakly bound ones, near 200 K. The 55 free-energy barriers to desorption from metals were 22% off, mostly too high, which passes, but is no better than guessing one value for all (rev-vdW-DF2 was 30% off, mostly too low, and misses). Without Au and Ag r²SCAN+rVV10's error is 32%, which would miss. The 31 on bare oxides and graphite were 18% off, which passes (rev-vdW-DF2 was 29% off, and misses). The 20 prefactors of desorption were 1.5 decades off, mostly too high, which only just passes, but is no better than guessing one value for all. The 16 free-energy barriers to a first reaction on metals were 26% off, mostly too low, which misses (rev-vdW-DF2 was 26% off, mostly too low, and misses). The 14 free-energy barriers to a layer's decomposition on metals were 51% off, mostly too high, which misses, and is no better than guessing one value for all (rev-vdW-DF2 was 50% off, and misses). The worst was four times too high, in a perfect layer that left its fragments no free site, and 3 more layers gave no value. The 10 chances that a precursor reacts at a collision were 4.2 decades off, too high in 8, which misses, and is no better than guessing one value for all (rev-vdW-DF2 was 4.0 decades off, too high in 8, and misses). About half of those references are our estimates from the dose that saturates a face, whereas the calculation is for its best site. The 12 chances that H₂ or CH₄ reacts at a collision with a metal were 1.6 decades off, too high in 12, which passes (rev-vdW-DF2 was 1.0 decades off, too high in 10, and passes). The 43 full layers' densities were 27% off, which misses. On metals the outcome was right for 42 of 43 molecules that react on heating, and 18 of 27 that leave whole, which misses. Another 5 of its slowest cases hadn't ended. No rate was checked for a precursor of Mo, Ru or Hf, on a native oxide, or for any precursor on a layer.", "Of 30 random early layers that were searched again, twice as hard and from another seed, 28 (nine on conductors) were compared in r²SCAN+rVV10, as the other two had since been given another form. The full layer's count changed in 10 (36%), by one molecule in seven and by two in three, so its density is rough. At the same coverage the mean energy of adding moved by 0.05 eV on average (4% of its mean size), either way. The first molecule's moved by over 0.1 eV in five, and by 0.69 eV (32%) at most.", "Every molecule takes one form, that of the first on the clean face, and counts only if it lies about as close to the face as that. Later reactions, such as further bonds to the face or cross-links, are left out, as are the barriers to adding each molecule. The cell holds a whole number of molecules, so the density comes in steps of 0.56 per nm². A real layer has disorder and gaps that so small a cell can't show.", "Energies are electronic ones, extrapolated to no smearing, with no zero-point, thermal or entropy terms and no spin–orbit coupling. They hold for this slab and coverage, and the slab's size wasn't varied for this case.", "These are calculated steps on ideal slabs, and no forecast of whether or where a film grows, even where the methods agree. A rule that we built on such steps called 22 of 50 published cases of selective deposition rightly (44%), where always saying “no selectivity” gets 25."], "doubts": ["Some of these results are doubtful; see the notes after them."], "coverages": {"about": "An energy of adding is the equation's, for each molecule that was added since the row before, and is negative where that is favourable. Heights are those of each molecule's top atom above the clean face's four highest heavy atoms. The hidden share and the widest opening (a circle's diameter) are of the molecules' van der Waals spheres, seen from straight above. The spacing is the mean distance to the nearest molecule's foot. Charges are Bader's, for each molecule's largest fragment. All but the energies are r²SCAN+rVV10's.", "in_order": [{"molecules": 0, "per_nm2": 0.0, "dipole_e_Å": -0.25, "work_function_eV": 2.81}, {"molecules": 1, "per_nm2": 0.6, "energy_of_adding_eV": {"r²SCAN+rVV10": -1.93, "rev-vdW-DF2": -1.57, "optB88-vdW": -1.81, "RPBE": 0.45}, "bonds_to_the_face": {"Si–N": {"for_each_molecule": 1.0, "mean_Å": 1.69}, "O–Ti": {"for_each_molecule": 2.0, "mean_Å": 2.26}}, "heights_Å": [4.5], "spacing_Å": 13.4, "hidden_share": 0.35, "widest_opening_Å": 9.2, "charge_e": 0.72, "dipole_e_Å": 0.14, "work_function_eV": 2.4}, {"molecules": 2, "per_nm2": 1.1, "bonds_to_the_face": {"Si–N": {"for_each_molecule": 1.0, "mean_Å": 1.69}, "O–Ti": {"for_each_molecule": 2.0, "mean_Å": 2.27}}, "heights_Å": [4.5, 4.6], "spacing_Å": 8.5, "hidden_share": 0.7, "widest_opening_Å": 4.7, "charge_e": 0.72, "dipole_e_Å": 0.49, "work_function_eV": 2.04}, {"molecules": 3, "per_nm2": 1.7, "is": "the full layer", "bonds_to_the_face": {"Si–N": {"for_each_molecule": 1.0, "mean_Å": 1.69}, "O–Ti": {"for_each_molecule": 2.0, "mean_Å": 2.3}}, "heights_Å": [4.4, 5.0, 5.4], "spacing_Å": 5.6, "hidden_share": 0.95, "widest_opening_Å": 0.7, "charge_e": 0.72, "dipole_e_Å": 0.55, "work_function_eV": 1.96}, {"molecules": 4, "per_nm2": 2.2, "is": "one more than the full layer", "bonds_to_the_face": {"Si–N": {"for_each_molecule": 1.0, "mean_Å": 1.69}, "O–Ti": {"for_each_molecule": 1.8, "mean_Å": 2.28}}, "heights_Å": [6.3, 6.4, 6.6, 6.7], "spacing_Å": 5.1, "hidden_share": 1.0, "widest_opening_Å": 0.3, "charge_e": 0.75, "dipole_e_Å": 0.5, "work_function_eV": 2.0}]}, "full_layer": {"criterion": "By our own criterion the layer is full once further molecules would each gain over 0.5 eV less than the first, on average. That is the least limit that we use.", "molecules": 3, "per_nm2": 1.7, "count_by_each_method_among_the_listed_coverages": {"r²SCAN+rVV10": 3, "rev-vdW-DF2": 3, "optB88-vdW": 3, "RPBE": 2}}, "values": [{"quantity": "the energy of adding the first molecule", "eV": {"r²SCAN+rVV10": -1.93, "rev-vdW-DF2": -1.57, "optB88-vdW": -1.81, "RPBE": 0.45}, "agreement": "The slab's 3 methods with dispersion agree on the sign, and span 0.36 eV, or 19% of r²SCAN+rVV10's value. RPBE, without dispersion, has the opposite sign to r²SCAN+rVV10."}, {"quantity": "the mean energy of adding a molecule, up to the full layer", "eV": {"r²SCAN+rVV10": -1.92, "rev-vdW-DF2": -1.53, "optB88-vdW": -1.85, "RPBE": 0.96}, "agreement": "The slab's 3 methods with dispersion agree on the sign, and span 0.39 eV, or 20% of r²SCAN+rVV10's value. RPBE, without dispersion, has the opposite sign to r²SCAN+rVV10."}], "notes": ["On a 3×3 mesh of k-points, r²SCAN+rVV10 moves the first molecule's energy by -0.02 eV (1%).", "On a 3×3 mesh of k-points, r²SCAN+rVV10 moves the full layer's mean energy by -0.03 eV (1%).", "optB88-vdW's values are less sure, since the program warned of the cell with 3 molecules, the cell with 4 molecules and the layer with a hole (density in vacuum).", "rev-vdW-DF2's values are less sure, since the program warned of the cell with 3 molecules, the cell with 4 molecules and the layer with a hole (density in vacuum).", "RPBE's values are less sure, since the program warned of the cell with 2 molecules, the cell with 3 molecules, the cell with 4 molecules and the layer with a hole (density in vacuum)."], "structure": {"about": "The full layer as r²SCAN+rVV10 relaxed it, in Å, without the hydrogens on carbon. The vacuum lies along +z.", "cell_in_the_plane": [[13.36, 0.0], [0.0, 13.36]], "molecules": ["Si 11.61 7.38 14.32; C 8.33 6.49 16.89; C 9.12 7.24 15.82; C 10.49 6.59 15.58; C 13.42 5.54 15.32; O 13.13 6.71 14.54; C 12.27 9.61 15.77; O 11.79 9.01 14.57; C 9.56 11.40 15.16; O 10.59 11.95 14.41", "Si 7.07 1.86 14.31; C 10.91 2.22 15.85; C 9.61 1.51 15.52; C 8.39 2.45 15.48; C 4.93 2.81 15.79; O 5.63 2.63 14.55; C 5.77 -0.35 15.32; O 6.79 0.22 14.50; C 5.34 5.85 15.05; O 4.21 5.42 14.39", "Si 3.52 9.75 14.44; C 0.98 12.28 16.65; C 1.70 11.67 15.45; C 2.94 10.86 15.83; C 2.61 7.56 15.80; O 2.71 8.30 14.58; C 6.03 9.41 15.68; O 5.15 9.45 14.56; C 1.80 2.24 15.18; O 2.56 1.36 14.42"], "atoms_of_the_face_that_they_are_bonded_to": "Ti 2.62 1.31 12.51; Ti 12.05 9.46 12.29; Ti 6.67 -0.12 12.27; Ti 0.09 6.63 12.27; Ti 2.63 7.92 12.31; Ti 5.49 9.34 12.30; Ti 10.68 12.01 12.51; Ti 4.01 5.38 12.48; Ti 5.21 2.71 12.28; N 7.39 2.02 12.66; N 11.30 7.31 12.66; N 3.31 10.11 12.81"}, "notes_on_the_results": {"doubts": ["The program warned of the cell with 3 molecules (density in vacuum).", "The program warned of the cell with 4 molecules (density in vacuum).", "The program warned of the layer with a hole (density in vacuum)."]}, "run_times": ["search for a layer's packing with the learned potential PET-MAD and D3(BJ), 4 runs (186 to 264 atoms): 741 to 1,514 s each on 32 vCPUs (AMD EPYC).", "r²SCAN+rVV10 relaxation, with the learned potential PET-MAD choosing the steps, 3 runs (160 to 212 atoms): 131 to 634 s each on 16 vCPUs (AMD EPYC).", "r²SCAN+rVV10 single point, with a search for lower electronic states, 7 runs (160 to 264 atoms): 1,184 to 1,900 s each on 16 vCPUs (AMD EPYC, Intel Xeon).", "anneals by molecular dynamics, and relaxations with a learned potential, and not DFT, 4 runs (186 to 264 atoms): 192 to 219 s each on one shared H100.", "r²SCAN+rVV10 start of a relaxation, with the learned potential PET-MAD choosing the steps, 20 runs (186 to 264 atoms): 213 to 1,090 s each on 16 vCPUs (AMD EPYC, Intel Xeon).", "r²SCAN+rVV10 relaxation of a molecule in the DFT code, with the learned potential PET-MAD choosing the steps (26 atoms): 137 s on 8 vCPUs (Intel Xeon).", "r²SCAN+rVV10 single point of a molecule in the DFT code, with a search for lower electronic states (26 atoms): 79 s on 8 vCPUs (AMD EPYC).", "search for a layer's weakest molecule with the learned potential PET-MAD and D3(BJ) (238 atoms): 162 s on 16 vCPUs (AMD EPYC).", "rev-vdW-DF2 single point, with a search for lower electronic states, 6 runs (160 to 264 atoms): 604 to 1,104 s each on 16 vCPUs (AMD EPYC, Intel Xeon).", "optB88-vdW single point, with a search for lower electronic states, 6 runs (160 to 264 atoms): 588 to 1,416 s each on 16 vCPUs (AMD EPYC, Intel Xeon).", "RPBE single point, with a search for lower electronic states, 6 runs (160 to 264 atoms): 472 to 864 s each on 16 vCPUs (AMD EPYC, Intel Xeon).", "rev-vdW-DF2 single point of a molecule in the DFT code, with a search for lower electronic states (26 atoms): 47 s on 8 vCPUs (AMD EPYC).", "optB88-vdW single point of a molecule in the DFT code, with a search for lower electronic states (26 atoms): 48 s on 8 vCPUs (Intel Xeon).", "RPBE single point of a molecule in the DFT code, with a search for lower electronic states (26 atoms): 44 s on 8 vCPUs (AMD EPYC).", "r²SCAN+rVV10 single point, with a search for lower electronic states, 3 runs (160 to 238 atoms): 1,100 to 1,426 s each on 32 vCPUs (AMD EPYC, Intel Xeon)."]}